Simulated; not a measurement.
{"formula": "UO2", "space_group": "Fm-3m", "property": "the thermal expansion, the Grüneisen parameter, and the volume and bulk modulus when warm", "method": {"name": "quasi-harmonic phonons, starting from the crystal as relaxed in r²SCAN+U (U = 1 eV on uranium)", "program": "dft", "settings": {"functional": "PBEsol", "axes": false}, "run_in": "PBEsol", "in_general": "Phonons at a few wavevectors are calculated with the crystal pulled and pushed, after relaxing it in the chosen functional. Grüneisen's relation gives the expansion, at the volume of 0 K. Further anharmonicity and magnetic disorder are left out. For 50 simple crystals at 300 K, PBEsol and r²SCAN were typically 5–10% off measurement, and one time in ten a quarter off (Adachi, 2009; Corruccini and Gniewek, 1961; others). The DFT code gives the forces and stresses. Our own scripts take the compliance and the phonons by finite differences, and sum over the modes. Learned potentials, on structures that they relaxed, usually guide the choice of wavevectors and swelling."}, "values": {"mean_linear_thermal_expansion_at_300_K_by_PBEsol_in_10⁻⁶/K": null, "mean_linear_thermal_expansion_from_300_to_1000_K_by_PBEsol_in_10⁻⁶/K": null, "mean_Grüneisen_parameter_at_300_K_by_PBEsol": null, "thermal_pressure_coefficient_at_300_K_by_PBEsol_in_MPa/K": null, "Reuss_bulk_modulus_at_300_K_by_PBEsol_in_GPa": null, "heat_capacity_at_constant_pressure_at_300_K_by_PBEsol_in_J/(K·mol_of_atoms)": null, "volume_at_300_K_with_vibrations_by_PBEsol_in_Å³_per_atom": null, "mean_linear_thermal_expansion_at_300_K_in_the_full_quasi-harmonic_approximation_by_PBEsol_in_10⁻⁶/K": null, "share_of_the_positive_part_of_the_expansion_at_300_K_that_modes_with_a_negative_Grüneisen_parameter_cancel_by_PBEsol_in_%": null}, "structure": {"cell": {"a": 5.486}, "sites": [["U", "4a", 0, 0, 0], ["O", "8c", 0.25, 0.25, 0.25]], "relaxed_in": "r²SCAN+U (U = 1 eV on uranium)", "starting_structure": "a measured one from the Crystallography Open Database"}, "notes_on_the_results": {"notes": ["Thermal expansion, quasi-harmonic to first order, in the DFT code with PBEsol, after relaxing the crystal again in that method, to 12.66 Å³ per atom (8% less than in r²SCAN+U). There it has lost its gap, so it is in another electronic state. Its largest moment there is 1.19 μB, where r²SCAN+U gave 1.70. The expansion isn't settled, since that state's volume is 8% smaller than the ground state's, so its expansion would be another crystal's.", "Structure in PBEsol: {\"group\": \"Fm-3m\", \"cell\": {\"a\": 5.336}, \"sites\": [[\"U\", \"4a\", 0, 0, 0], [\"O\", \"8c\", 0.25, 0.25, 0.25]]} Neighbours: U has 8 O at 2.31 Å [UO₈ cube]. O has 4 U at 2.31 Å. The shortest U–U distance is 3.77 Å."]}, "run_times": {"this_calculation": ["PBEsol single point, 2 runs (6 atoms, spin-polarised): 5 s (108 k-points) and 2.3 min (1,323 k-points) on 4 vCPUs (AMD EPYC).", "PBEsol relaxation (6 atoms, 500 k-points, spin-polarised, 9 steps): 54 s on 16 vCPUs (AMD EPYC).", "Together these used 24 vCPU-minutes."]}}